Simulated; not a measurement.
{"formula": "K6MgO4", "space_group": "P6_3mc", "property": "large polarons", "method": {"name": "r²SCAN, by Fröhlich's model and Feynman's solution of it, from the band masses, the Born charges and the vibrations at Γ", "program": "dft", "known_error": "In our tests on six simple semiconductors and halides, the electrons' coupling lay within 20% of the value that follows from measurements in five (listed by Devreese, arXiv:cond-mat/0004497) and was half of it in CuCl (whose measured phonon we took from memory), and holes, edges of d or f bands and compounds of Pb, Bi or Po weren't tested."}, "notes": ["Masses are in electron masses, at the polar phonons' energy from each band edge, and α is the Fröhlich coupling. The model leaves out short-range forces, which can trap a carrier whatever its α.", "The remaining notes are on the crystal's structure and ground state.", "The gap in r²SCAN is typically 20 to 30% too narrow, by our tests."], "caution": "Some of these results are doubtful; see the notes after them.", "structure": {"cell": {"a": 8.451, "c": 6.571}, "sites": [["K", "6c", 0.1444, 0.8556, 0], ["K", "6c", 0.4645, 0.5355, 0.322], ["Mg", "2b", "1/3", "2/3", 0.717], ["O", "2b", "1/3", "2/3", 0.0219], ["O", "6c", 0.2016, 0.7984, 0.6172]], "relaxed_in": "r²SCAN", "starting_structure": "a calculated one from the Materials Project"}, "values": {"electron_frohlich_coupling": 2.96, "electron_polaron_binding_meV": 142, "electron_polaron_mass_m_e": 1.1, "hole_frohlich_coupling": 7.42, "hole_polaron_binding_meV": null, "hole_polaron_mass_m_e": null, "mean_longitudinal_polar_phonon_meV": 46}, "ground_state": {"method": "r²SCAN", "program": "dft", "energy_above_hull_meV_per_atom": 0, "magnetic_order": "none"}, "notes_on_the_results": {"notes": ["ε∞ is 2.93 and ε₀ is 8.59, and 1/ε∞ − 1/ε₀, as a mean over directions, is 0.225. The longitudinal polar modes that screen most lie between 34 and 63 meV.", "Electrons, at Γ: the conductivity mass is 0.57, and α uses ⟨√m⟩² = 0.57. Summed over the polar modes, α is 2.96, and with a mean phonon of 46 meV the length √(ħ/2mω) is 12.1 Å. The polaron is bound by 142 meV, and its mass is 1.1.", "Holes, at Γ: the conductivity mass is 3.6, and α uses ⟨√m⟩² = 3.6. Summed over the polar modes, α is 7.42, and with a mean phonon of 46 meV the length √(ħ/2mω) is 4.8 Å. The polaron is bound by 401 meV, and its mass is 72. The polaron's binding and mass count as no value, since so strongly coupled a carrier may well trap itself and hop, which a large polaron's model doesn't describe."]}, "run_times": {"this_property": ["r²SCAN DFPT Γ-point phonons, permittivity and Born charges with their ground state (22 atoms, 4×4×4 k-mesh, further k-points of its own for the field's response): 73 s on 16 vCPUs (AMD EPYC).", "r²SCAN single point with band energies (22 atoms, 36 k-points, bands at 42 k-points): 15 s on 16 vCPUs (AMD EPYC).", "Together these used 23 vCPU-minutes."]}}